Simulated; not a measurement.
{"series": "Si(CH3)3(N(C(CH3)(NCH3))(CH3))* → Si(CH3)2(N(C(CH3)(NCH3))(CH3))* + CH3*, on the clean faces of conductors", "what_changes": "the face", "about": "These values are gathered from the members' own records, and the series may have further members that aren't given here. A pair of members is compared in the methods that have both. The methods disagree on it if two put it in opposite orders, each by more than any stated margin, and it's otherwise too close to tell if one is within that margin. Signs are counted likewise. A percentage is null where the mean size is within the margin. Agreement between methods doesn't show that they're right.", "quantities": [{"quantity": "the reaction's energy, in eV", "methods_and_checks": ["Plane-wave PAW DFT. rev-vdW-DF2 made the structures and vibrations, from starts that learned potentials proposed, and r²SCAN+rVV10, optB88-vdW and RPBE are single points on those structures. optB88-vdW is close kin to rev-vdW-DF2, so their agreement shows little, and RPBE has no dispersion, so it binds large fragments too weakly. A star marks what is adsorbed. Each fragment is alone in its cell on a clean face, where a film that grows is crowded and rough. Energies are electronic, with no zero-point energy unless they say so. Against 9 binding energies of H, O and small molecules on Ru, Rh and Ir, derived from measurements, the mean absolute error was 0.33 eV (29% of the mean size) in rev-vdW-DF2, 0.49 (43%) in r²SCAN+rVV10, 0.33 (29%) in optB88-vdW and 0.29 (25%) in RPBE. In rev-vdW-DF2, all of them were too strong. RPBE's error is mostly that of NH₃ and two alkanes, which it binds too weakly or not at all. In rev-vdW-DF2, 7 differences between them of over 0.2 eV (0.61 on average) were 25% off, and 100% had the right sign. So rev-vdW-DF2 missed our pass mark (0.2 eV and 25%, with differences under 50% off and 85% right in sign). Trends between faces are barely tested. No measured case had a halogen, a precursor or a large ligand, or was on Mo or a compound."], "members": [{"member": "Co(0001)", "note": "Si(CH3)3(N(C(CH3)(NCH3))(CH3))* is taken as it lands from the gas, with no full bond from its Si to the slab. A form with one may be much lower, and may be the one in which it lands on another face.", "rev-vdW-DF2": -0.78, "r²SCAN+rVV10": -0.79, "optB88-vdW": -0.66, "RPBE": -0.7}, {"member": "Cu(111)", "note": "Si(CH3)3(N(C(CH3)(NCH3))(CH3))* is taken as it lands from the gas, with no full bond from its Si to the slab. A form with one may be much lower, and may be the one in which it lands on another face.", "rev-vdW-DF2": 0.25, "r²SCAN+rVV10": -0.03, "optB88-vdW": 0.39, "RPBE": 0.82}, {"member": "Ir(111)", "note": "Si(CH3)3(N(C(CH3)(NCH3))(CH3))* is taken as it lands from the gas, with no full bond from its Si to the slab. A form with one may be much lower, and may be the one in which it lands on another face.", "rev-vdW-DF2": -1.11, "r²SCAN+rVV10": -1.21, "optB88-vdW": -1.11, "RPBE": -1.27}, {"member": "Ni(111)", "note": "Si(CH3)3(N(C(CH3)(NCH3))(CH3))* is taken as it lands from the gas, with no full bond from its Si to the slab. A form with one may be much lower, and may be the one in which it lands on another face.", "rev-vdW-DF2": -0.81, "r²SCAN+rVV10": -0.78, "optB88-vdW": -0.7, "RPBE": -0.79}, {"member": "Ru(0001)", "note": "Si(CH3)3(N(C(CH3)(NCH3))(CH3))* is taken as it lands from the gas, with no full bond from its Si to the slab. A form with one may be much lower, and may be the one in which it lands on another face.", "rev-vdW-DF2": -1.25, "r²SCAN+rVV10": -1.38, "optB88-vdW": -1.04, "RPBE": -1.01}], "agreement": {"margin": 0.05, "all methods but RPBE": {"on_each_member's_sign": {"agree": 4, "disagree": 0, "too_close_to_tell": 1}, "on_each_pair's_order": {"agree": 8, "disagree": 1, "too_close_to_tell": 1}}, "all methods": {"on_each_member's_sign": {"agree": 4, "disagree": 0, "too_close_to_tell": 1}, "on_each_pair's_order": {"agree": 8, "disagree": 1, "too_close_to_tell": 1}}, "r²SCAN+rVV10 against rev-vdW-DF2": {"on_each_member's_sign": {"agree": 4, "disagree": 0, "too_close_to_tell": 1}, "on_each_pair's_order": {"agree": 9, "disagree": 0, "too_close_to_tell": 1}, "mean_difference": -0.098, "mean_absolute_difference_as_percent_of_the_mean_size": 13.1, "mean_absolute_difference_in_changes_between_members_as_percent_of_their_mean_size": 22.2}, "optB88-vdW against rev-vdW-DF2": {"on_each_member's_sign": {"agree": 5, "disagree": 0}, "on_each_pair's_order": {"agree": 8, "disagree": 1, "too_close_to_tell": 1}, "mean_difference": 0.116, "mean_absolute_difference_as_percent_of_the_mean_size": 13.8, "mean_absolute_difference_in_changes_between_members_as_percent_of_their_mean_size": 13.5}, "RPBE against rev-vdW-DF2": {"on_each_member's_sign": {"agree": 5, "disagree": 0}, "on_each_pair's_order": {"agree": 8, "disagree": 1, "too_close_to_tell": 1}, "mean_difference": 0.15, "mean_absolute_difference_as_percent_of_the_mean_size": 25.5, "mean_absolute_difference_in_changes_between_members_as_percent_of_their_mean_size": 50.5}}}, {"quantity": "the barrier, as the rise from the reactants to the highest of them, the top and the products, in eV", "methods_and_checks": ["Plane-wave PAW DFT. rev-vdW-DF2 made the structures and vibrations, from starts that learned potentials proposed, and r²SCAN+rVV10, optB88-vdW and RPBE are single points on those structures. optB88-vdW is close kin to rev-vdW-DF2, so their agreement shows little, and RPBE has no dispersion, so it binds large fragments too weakly. A star marks what is adsorbed. Each fragment is alone in its cell on a clean face, where a film that grows is crowded and rough. Energies are electronic, with no zero-point energy unless they say so. Against 15 barriers of small molecules on Ru, Rh, Ir and NiAl, derived from measurements (three are those of functionals that match molecular beams, one of them RPBE), the mean absolute error was 0.41 eV (46% of the mean size) in rev-vdW-DF2, 0.50 (55%) in r²SCAN+rVV10, 0.35 (39%) in optB88-vdW and 0.16 (18%) in RPBE. On average rev-vdW-DF2 put the 7 from the gas 0.56 eV (77%) too low, the 5 splittings on the surface 0.29 eV (31%) too low and the 3 recombinations 0.28 eV (22%) too high. In rev-vdW-DF2, 29 differences between them of over 0.2 eV (0.87 on average) were 58% off, and 86% had the right sign. So rev-vdW-DF2 missed our pass mark (0.2 eV and 25%, with differences under 50% off and 85% right in sign). RPBE met it. Trends between faces are barely tested. No measured case had a halogen, a precursor or a large ligand, or was on Mo or a silicide."], "members": [{"member": "Co(0001)", "note": "Si(CH3)3(N(C(CH3)(NCH3))(CH3))* is taken as it lands from the gas, with no full bond from its Si to the slab. A form with one may be much lower, and may be the one in which it lands on another face.", "rev-vdW-DF2": 0.78, "r²SCAN+rVV10": 0.79, "optB88-vdW": 0.89, "RPBE": 1.17}, {"member": "Cu(111)", "note": "Si(CH3)3(N(C(CH3)(NCH3))(CH3))* is taken as it lands from the gas, with no full bond from its Si to the slab. A form with one may be much lower, and may be the one in which it lands on another face.", "rev-vdW-DF2": 1.56, "r²SCAN+rVV10": 1.42, "optB88-vdW": 1.68, "RPBE": 2.29}, {"member": "Ir(111)", "note": "Si(CH3)3(N(C(CH3)(NCH3))(CH3))* is taken as it lands from the gas, with no full bond from its Si to the slab. A form with one may be much lower, and may be the one in which it lands on another face.", "rev-vdW-DF2": 0.66, "r²SCAN+rVV10": 0.62, "optB88-vdW": 0.78, "RPBE": 0.98}, {"member": "Ni(111)", "note": "Si(CH3)3(N(C(CH3)(NCH3))(CH3))* is taken as it lands from the gas, with no full bond from its Si to the slab. A form with one may be much lower, and may be the one in which it lands on another face.", "rev-vdW-DF2": 0.8, "r²SCAN+rVV10": 0.88, "optB88-vdW": 0.91, "RPBE": 1.07}, {"member": "Ru(0001)", "note": "Si(CH3)3(N(C(CH3)(NCH3))(CH3))* is taken as it lands from the gas, with no full bond from its Si to the slab. A form with one may be much lower, and may be the one in which it lands on another face.", "rev-vdW-DF2": 0.54, "r²SCAN+rVV10": 0.48, "optB88-vdW": 0.68, "RPBE": 0.82}], "agreement": {"margin": 0.05, "all methods but RPBE": {"on_each_member's_sign": {"agree": 5, "disagree": 0}, "on_each_pair's_order": {"agree": 9, "disagree": 0, "too_close_to_tell": 1}}, "all methods": {"on_each_member's_sign": {"agree": 5, "disagree": 0}, "on_each_pair's_order": {"agree": 9, "disagree": 1}}, "r²SCAN+rVV10 against rev-vdW-DF2": {"on_each_member's_sign": {"agree": 5, "disagree": 0}, "on_each_pair's_order": {"agree": 9, "disagree": 0, "too_close_to_tell": 1}, "mean_difference": -0.03, "mean_absolute_difference_as_percent_of_the_mean_size": 7.6, "mean_absolute_difference_in_changes_between_members_as_percent_of_their_mean_size": 23.4}, "optB88-vdW against rev-vdW-DF2": {"on_each_member's_sign": {"agree": 5, "disagree": 0}, "on_each_pair's_order": {"agree": 9, "disagree": 0, "too_close_to_tell": 1}, "mean_difference": 0.12, "mean_absolute_difference_as_percent_of_the_mean_size": 13.8, "mean_absolute_difference_in_changes_between_members_as_percent_of_their_mean_size": 3.2}, "RPBE against rev-vdW-DF2": {"on_each_member's_sign": {"agree": 5, "disagree": 0}, "on_each_pair's_order": {"agree": 9, "disagree": 0, "too_close_to_tell": 1}, "mean_difference": 0.398, "mean_absolute_difference_as_percent_of_the_mean_size": 45.9, "mean_absolute_difference_in_changes_between_members_as_percent_of_their_mean_size": 47.2}}}]}